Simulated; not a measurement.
{"title": "Fe dissolved in Ni₃Si", "series": ["Fe in silicides, between the sites", "Fe in silicides, on a metal's site", "Fe in silicides, on a non-metal's site", "Guests in Ni₃Si, between the sites", "Guests in Ni₃Si, on the Ni site", "Guests in Ni₃Si, on the Si site"], "method": "Plane-wave PAW DFT in our DFT code, in a neutral periodic cell of the ideal crystal, of fixed size, at 0 K, with no zero-point energy or spin–orbit coupling. The learned potential PET-MAD-S 1.6 proposed starting structures, and gives none of the values. r²SCAN relaxed them with quicker settings: a 2×2×2 k-mesh, a smearing of 0.2 eV, coarser grids, larger cores for a host's late metals, and plane waves that fade out around 390 eV. r²SCAN's energies are single points at those structures, on a 7×7×7 mesh (interpolated from a coarser one) with that cutoff at 510 eV and a search for lower electronic and magnetic states, and are extrapolated from a smearing of 0.1 eV to none. PBEsol, RPBE and optB86b-vdW gave single points on the coarse mesh, with spin only where r²SCAN has moments and with those structures stretched to each one's own lattice, and take r²SCAN's correction for the mesh.", "definitions": "A solution energy is that of putting one guest atom in the crystal, and is positive where that costs energy. The guest comes from body-centred cubic Fe, whose atoms' moments, in μB, are 2.6 in r²SCAN, 2.1 in PBEsol, 2.2 in RPBE and 2.1 in optB86b-vdW. A removed host atom goes to a reservoir at either of two limits. Each is where the host meets that pure element (face-centred cubic Ni; diamond-cubic Si) or, if that comes first, where the other element's vacancies cost nothing. Each method has its own limits, which are named as in r²SCAN. These are outer bounds, which ignore antisites, the host's other compounds and any that the guest would form. A relaxation volume is by how much the defect would swell a free crystal, from the cell's pressure. The strain energy is roughly what that swelling would take off the solution energy, and hasn't been taken off. A route's highest saddle includes the making of any vacancy, and so is its activation energy in equilibrium, along its easiest direction. Routes and sites that aren't listed aren't compared, and may be lower.", "known_errors": "These solution energies haven't been checked against measurements. Interstitials' barriers in compounds haven't been checked against measurements. In compounds, activation energies were on average 51% off the measured ones, and 9 of 10 were too high. That misses our mark for the values. In tests, a final mesh 1.6 times as dense moved 9 solution energies by 0.03 eV on average (0.9% of their size, and 0.06 eV at most). Cells of twice the size moved 15 solution energies by 0.05 eV on average (1.4% of their size, and 0.19 eV at most). VASP in our DFT code's place moved 9 solution energies by 0.01 eV on average (0.3% of their size, and 0.03 eV at most).", "doubts": ["Some of these results are doubtful; see the notes after them."], "host": {"name": "Ni₃Si", "structure": "Cu₃Au type", "space_group": "Pm-3m (221)", "r²SCAN lattice constants, Å": [3.464, 3.464, 3.464], "r²SCAN bulk modulus, GPa": 240, "supercell": "108 sites, at least 10.39 Å from their images", "formation energy, eV per atom": {"r²SCAN": -0.43, "PBEsol": -0.53, "RPBE": -0.43, "optB86b-vdW": -0.45}, "r²SCAN mean Bader charges, e": {"Ni": -0.16, "Si": 0.47}, "r²SCAN chemical potentials, in eV from the pure elements'": {"Ni-rich": {"Ni": 0.0, "Si": -1.74}, "Si-rich": {"Ni": -0.58, "Si": 0.0}}}, "sites": {"on the Ni site": {"solution energy, eV": {"against pure Ni": {"r²SCAN": 0.54, "PBEsol": 0.61, "RPBE": 0.52, "optB86b-vdW": 0.58}, "Ni-rich": {"r²SCAN": 0.54, "PBEsol": 0.61, "RPBE": 0.52, "optB86b-vdW": 0.58}, "Si-rich": {"r²SCAN": -0.04, "PBEsol": -0.09, "RPBE": -0.05, "optB86b-vdW": -0.02}}, "agreement": "r²SCAN, PBEsol, RPBE and optB86b-vdW put its value against pure Ni from 0.52 to 0.61 eV, a spread of 17% of r²SCAN's value.", "in r²SCAN": {"guest's nearest atoms' distances, Å": {"Ni": [2.45, 2.45, 2.45, 2.45, 2.45, 2.45, 2.45, 2.45], "Si": [2.49, 2.49, 2.49, 2.49]}, "guest's Bader charge, e": 0.32, "guest's Bader volume, Å³": 9.9, "guest's moment, μB": 2.5, "relaxation volume, Å³": 1.9, "those distances in the perfect crystal, Å": {"Si": [2.45, 2.45, 2.45, 2.45], "Ni": [2.45, 2.45, 2.45, 2.45, 2.45, 2.45, 2.45, 2.45]}, "guest's distance from the site, Å": 0.0, "largest move of a host atom, Å": 0.05, "strain energy of the fixed cell, eV": 0.0, "atoms around the guest (x y z from it, Å)": "Ni 1.74 0.00 -1.73; Ni 1.74 0.00 1.73; Ni 0.00 -1.74 -1.73; Ni 0.00 1.74 1.73; Ni -1.74 0.00 1.73; Ni 0.00 1.74 -1.73; Ni -1.74 0.00 -1.73; Ni 0.00 -1.74 1.73; Si -1.76 -1.76 0.00; Si -1.76 1.76 0.00; Si 1.76 1.76 0.00; Si 1.76 -1.76 0.00; Ni 3.46 0.00 0.00; Ni 0.00 3.46 0.00; Ni 0.00 -3.46 0.00; Ni 0.00 0.00 3.46; Ni -3.46 0.00 0.00; Ni 0.00 0.00 -3.46"}}, "on the Si site": {"solution energy, eV": {"against pure Si": {"r²SCAN": 1.64, "PBEsol": 2.24, "RPBE": 1.73, "optB86b-vdW": 1.9}, "Ni-rich": {"r²SCAN": -0.1, "PBEsol": 0.12, "RPBE": 0.03, "optB86b-vdW": 0.1}, "Si-rich": {"r²SCAN": 1.64, "PBEsol": 2.24, "RPBE": 1.73, "optB86b-vdW": 1.9}}, "agreement": "r²SCAN, PBEsol, RPBE and optB86b-vdW put its value against pure Si from 1.64 to 2.24 eV, a spread of 37% of r²SCAN's value.", "in r²SCAN": {"guest's nearest atoms' distances, Å": {"Ni": [2.47, 2.47, 2.47, 2.47, 2.47, 2.47, 2.47, 2.47, 2.47, 2.47, 2.47, 2.47]}, "guest's Bader charge, e": 0.57, "guest's Bader volume, Å³": 9.8, "guest's moment, μB": 3.19, "relaxation volume, Å³": 2.2, "those distances in the perfect crystal, Å": {"Ni": [2.45, 2.45, 2.45, 2.45, 2.45, 2.45, 2.45, 2.45, 2.45, 2.45, 2.45, 2.45]}, "guest's distance from the site, Å": 0.0, "largest move of a host atom, Å": 0.02, "strain energy of the fixed cell, eV": 0.0, "atoms around the guest (x y z from it, Å)": "Ni 1.74 0.00 1.75; Ni 0.00 -1.75 1.75; Ni 0.00 1.75 -1.75; Ni 0.00 -1.75 -1.74; Ni 1.75 0.00 -1.75; Ni -1.75 0.00 1.75; Ni -1.75 0.00 -1.75; Ni 0.00 1.74 1.75; Ni 1.75 -1.75 0.00; Ni -1.75 -1.75 0.00; Ni -1.75 1.75 0.00; Ni 1.75 1.75 0.00; Si 3.45 0.00 0.00; Si 0.00 3.45 0.00; Si 0.00 0.00 -3.45; Si -3.45 0.00 0.00; Si 0.00 -3.45 0.00; Si 0.00 0.00 3.45"}}, "added, as an interstitial": {"solution energy, eV": {"r²SCAN": 4.13, "PBEsol": 4.23, "RPBE": 3.62, "optB86b-vdW": 3.86}, "agreement": "r²SCAN, PBEsol, RPBE and optB86b-vdW put it from 3.62 to 4.23 eV, a spread of 15% of r²SCAN's value.", "in r²SCAN": {"form": "The guest is on a site of Ni, 0.06 Å from its centre. Empty or shared site: Ni (3.5 Å from the guest). An atom of Ni (3.6 Å from the guest) lies off the sites, 2.03 Å from an atom of Ni. An atom of Ni (3.6 Å from the guest) lies off the sites, 2.03 Å from an atom of Ni.", "guest's nearest atoms' distances, Å": {"Ni": [2.32, 2.32, 2.39, 2.39, 2.42, 2.42, 2.49, 2.49], "Si": [2.56, 2.56, 2.56, 2.56]}, "guest's Bader charge, e": 0.46, "guest's Bader volume, Å³": 9.5, "guest's moment, μB": 2.79, "relaxation volume, Å³": 21.2, "atoms around the guest (x y z from it, Å)": "Ni -1.43 0.00 1.82; Ni -1.43 0.00 -1.82; Ni 1.63 1.74 0.00; Ni 1.63 -1.74 0.00; Ni 1.64 0.00 -1.78; Ni 1.64 0.00 1.78; Ni -1.82 1.70 0.00; Ni -1.82 -1.70 0.00; Si -0.03 1.83 -1.79; Si -0.03 -1.83 -1.79; Si -0.03 1.83 1.79; Si -0.03 -1.83 1.79; Ni 3.34 0.00 0.00; Ni -0.07 3.46 0.00; Ni -0.07 -3.46 0.00", "strain energy of the fixed cell, eV": 0.3}}}, "compared": {"Ni-rich": {"lowest of these sites": {"r²SCAN": "Si site", "PBEsol": "Si site", "RPBE": "Si site", "optB86b-vdW": "Si site"}, "each route's highest saddle over the guest on its lowest site, eV": {"as an interstitial": {"r²SCAN": 4.85, "PBEsol": 4.42, "RPBE": 3.95, "optB86b-vdW": 4.05}, "by Ni vacancies": {"r²SCAN": 3.29, "PBEsol": 3.29, "RPBE": 2.82, "optB86b-vdW": 3.02}}, "lowest of these routes": {"r²SCAN": "by Ni vacancies", "PBEsol": "by Ni vacancies", "RPBE": "by Ni vacancies", "optB86b-vdW": "by Ni vacancies"}}, "Si-rich": {"lowest of these sites": {"r²SCAN": "Ni site", "PBEsol": "Ni site", "RPBE": "Ni site", "optB86b-vdW": "Ni site"}, "each route's highest saddle over the guest on its lowest site, eV": {"as an interstitial": {"r²SCAN": 4.79, "PBEsol": 4.63, "RPBE": 4.03, "optB86b-vdW": 4.16}, "by Ni vacancies": {"r²SCAN": 2.07, "PBEsol": 2.09, "RPBE": 1.76, "optB86b-vdW": 1.93}}, "lowest of these routes": {"r²SCAN": "by Ni vacancies", "PBEsol": "by Ni vacancies", "RPBE": "by Ni vacancies", "optB86b-vdW": "by Ni vacancies"}}}, "notes_on_the_results": {"doubts": ["The route by Ni vacancies has doubts, which its own record lists."]}, "run_times": ["r²SCAN relaxation of the perfect supercell, in our DFT code (108 atoms): 38 s on 16 vCPUs (AMD EPYC).", "r²SCAN single points at the full cutoff, on the fine mesh with a search for lower electronic states, and on the coarse mesh, in our DFT code, 10 runs (108 to 109 atoms): 36 to 80 s each on one H100.", "single points in PBEsol, RPBE, optB86b-vdW, in our DFT code, 4 runs (108 to 109 atoms): 25 to 172 s each on one H100.", "relaxations of a reference crystal or molecule in each functional, in our DFT code, 8 runs (1 to 8 atoms): 6 to 20 s each on 8 vCPUs (AMD EPYC).", "a search for single sites' forms with the learned potential PET-MAD-S 1.6, which only proposes structures, 2 runs (108 atoms): 57 to 109 s each on 4 vCPUs (Intel Xeon).", "r²SCAN relaxations of one site, in our DFT code, 2 runs (108 atoms): 246 to 257 s each on 8 vCPUs (AMD EPYC 9755, Intel Xeon 6975P-C).", "a search for forms and paths with the learned potential PET-MAD-S 1.6, which only proposes structures (109 atoms): 2,676 s on 8 vCPUs (AMD EPYC).", "a stretch of the search for the lowest path, which is many r²SCAN relaxations and elastic bands, in our DFT code (109 atoms): 1,226 s on one H100."]}